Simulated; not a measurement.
{"formula": "Rh2VSn", "space_group": "I4/mmm", "property": "pair of antisites", "of": {"defect": "Sn and V on each other's sites", "charge": 0}, "method": {"name": "r²SCAN supercell, relaxed in a fixed cell", "program": "dft", "known_error": "It wasn't checked against measurement; in our tests larger cells changed it by up to 0.52 eV, and may change it by more where the two atoms aren't neighbours or leave their sites."}, "notes": ["Two nearby atoms of unlike elements, from among Rh, Sn and V, were exchanged in an antiferromagnetic supercell of 80 atoms that repeats every 11.7 Å, and all atoms were relaxed in the fixed cell.", "The values leave out spin–orbit coupling.", "The remaining notes are on the crystal's structure and ground state.", "r²SCAN can give a metal moments that are too large, or that the real one lacks, and can choose the wrong order."], "caution": "The crystal's structure or ground state is in some doubt; see the notes after the results.", "values": {"energy_to_exchange_two_nearby_atoms_eV": 1.27}, "structure": {"cell": {"a": 4.121, "c": 7.176}, "sites": [["Rh", "4d", 0, 0.5, 0.25], ["V", "2a", 0, 0, 0], ["Sn", "2b", 0, 0, 0.5]], "relaxed_in": "r²SCAN", "starting_structure": "a measured one from the Crystallography Open Database"}, "ground_state": {"method": "r²SCAN", "program": "dft", "energy_above_hull_meV_per_atom": 0, "magnetic_order": "antiferromagnetic"}, "notes_on_the_results": {"notes": ["The cheapest pair is Sn–V (2.91 Å), whose exchange takes 1.27 eV.", "The mean distance to the atoms that were nearest to each site goes from 2.79 to 2.74 Å with V on Sn's site (8 Rh, 3 V and 1 Sn, which end at 2.64 to 2.91 Å) and from 2.79 to 2.83 Å with Sn on V's site (8 Rh, 1 V and 3 Sn, which end at 2.70 to 3.16 Å).", "The exchanged atoms' moments: V −1.4 μB, against −1.8 on its own site. Each is counted in a sphere whose size follows the atom's shortest bond, so part of a change can come from that. It has a net moment of 0.73 μB.", "The swap is set against the supercell relaxed without it, which lies 0.11 eV under the undistorted crystal. A learned potential (PET-OMat) gave DFT its first guesses, and found no other low minimum by pushing the atoms around this pair, leaving aside any in which it goes back. Also relaxed: Rh–V (2.73 Å), 0.33 eV higher. That comparison is only on the relaxation's coarser k-points. A further pair was relaxed only with that potential, which puts Rh–Sn (2.73 Å) higher, though it can misrank them.", "The remaining notes are on the crystal's structure and ground state.", "Learned potentials relaxed some other structures of this formula and put them higher, and DFT didn't calculate them, so one may still be lower."]}, "run_times": {"this_property": ["The learned potential PET-OMat, relaxations of a supercell with an antisite pair (80 atoms, 3 defect positions): 26 s on 16 vCPUs (Intel Xeon).", "r²SCAN relaxation in a fixed cell, 3 runs (80 atoms, 16 k-points, spin-polarised): from 9.2 min (6 steps) to 13 min (5 steps) on 16 vCPUs (AMD EPYC), summing to 31 min.", "r²SCAN single point, 5 runs (spin-polarised): from 41 s (16 atoms, 625 k-points) to 5.4 min (80 atoms, 16 k-points) on 16 vCPUs (AMD EPYC), summing to 18 min.", "r²SCAN single point (16 atoms, 80 k-points, spin-polarised): 23 s on 4 vCPUs (AMD EPYC).", "r²SCAN single point, 2 runs (80 atoms, 5×5×5 k-mesh, spin-polarised): 12 to 21 min each on 32 vCPUs (Intel Xeon).", "Together these used 31 vCPU-hours.", "Its runs, timed or not, include those on the perfect crystal."]}}